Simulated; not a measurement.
{"formula": "ZrZn", "space_group": "Pnma", "property": "relaxed structure and formation energy", "method": {"name": "r²SCAN", "program": "dft", "known_error": "On alloys and other crystals with few anions or none in our tests, it missed measured formation enthalpies by 0.05 eV per atom and volumes by 1.5% on average. Its competing phases and elements may have used any of our builds. Put on one zero, their energies agreed within 0.13 meV per atom in nine of ten, but about one magnetic run in fifty ended in another state."}, "notes": ["A learned potential took the relaxation's first steps, and DFT finished it. No distortion of lower symmetry was looked for, except any that an order of spins or orbitals brings, so the crystal may be unstable against one.", "The hull is built from a list of measured and predicted phases of these elements, in the same method. Most of those were relaxed by a learned potential and then loosely by DFT, which in a few left the potential's cell as it was.", "In our tests the cohesive energies of 22 transition metals missed by 0.4 eV per atom on average, and a compound carries its elements' errors in proportion.", "The states at the Fermi level are averaged over about 0.1 eV.", "The formation energy is relative to ω-Zr (lower in r²SCAN than its usual form) and hcp Zn."], "structure": {"cell": {"a": 5.969, "b": 4.403, "c": 5.67}, "sites": [["Zr", "4c", 0.1472, 0.25, 0.1301], ["Zn", "4c", 0.0686, 0.25, 0.6272]], "relaxed_in": "r²SCAN", "before_relaxation": {"source": "a calculated one from the Alexandria database", "space_group": "Pnma", "cell": {"a": 5.911, "b": 4.477, "c": 5.716}, "sites": [["Zr", "4c", 0.1448, 0.25, 0.1302], ["Zn", "4c", 0.0701, 0.25, 0.6292]]}}, "values": {"formation_energy_eV_per_atom": -0.274, "energy_above_hull_meV_per_atom": 48, "cohesive_energy_eV_per_atom": 3.86, "band_gap_eV": 0.0, "states_at_fermi_level_per_eV_per_atom": 0.55, "unenhanced_sommerfeld_coefficient_mJ_per_K2_per_mol_of_atoms": 1.3, "density_g_per_cm3": 6.98, "volume_Å3_per_atom": 18.63, "magnetic_order": "none", "dimensions_of_bonding": 3, "is_polar": false, "nearest_neighbours_Å": {"Zn–Zn": 2.76, "Zr–Zn": 2.78}, "neighbours": {"Zr": "7 Zn at 2.78 to 2.91 Å and 4 Zr (2 at 3.18 and 2 at 3.28 Å)", "Zn": "4 Zn (2 at 2.76 and 2 at 3.29 Å) and 7 Zr at 2.78 to 2.91 Å"}, "lowest_mixture_of_other_formulas": [{"formula": "Zr3Zn2", "space_group": "P4/mmm", "share_of_atoms": 0.625, "formation_energy_eV_per_atom": -0.244, "structure_is_from": "Alexandria"}, {"formula": "ZrZn2", "space_group": "Fd-3m", "share_of_atoms": 0.375, "formation_energy_eV_per_atom": -0.374, "structure_is_from": "the Materials Project"}], "energy_above_that_mixture_meV_per_atom": 18}, "measured": ["Measured on ZrZn (Pm-3m): volume 18.56 Å³/atom (diffraction)."], "notes_on_the_results": {"notes": ["The crystal lies 48 meV per atom above another structure of this formula, a measured one (COD 1540230) in space group Pm-3m. That structure has a formation energy of −0.322 eV per atom and 18.4 Å³ per atom, and is listed with 2 atoms in its primitive cell. On its own mesh of k-points, that structure's gap is zero in r²SCAN.", "No lower state came from starting with parallel or opposed spins."]}, "run_times": {"relaxation_and_ground_state": ["The learned potential PET-MAD, first guess at the structure, which DFT may not use (8 atoms): 9 s on 4 vCPUs (AMD EPYC).", "r²SCAN single point, 10 runs (8 atoms): from 7 s (210 k-points, light settings) to 29 s (210 k-points, spin-polarised, light settings) on 4 vCPUs (Intel Xeon), summing to 2.9 min.", "r²SCAN single point, 2 runs (16 atoms, 120 k-points, spin-polarised, light settings): 7 to 9 s each on 16 vCPUs.", "r²SCAN relaxation (8 atoms, 240 k-points, 6 steps): 12 s on 16 vCPUs (Intel Xeon).", "r²SCAN single point with band energies (8 atoms, 300 k-points, bands at 266 k-points): 9 s on 16 vCPUs (Intel Xeon).", "Together these used 22 vCPU-minutes."]}}